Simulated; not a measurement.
{"material": "amorphous Ti₀.₉Ta₀.₁O₂.₀₅ on GaN", "family": "amorphous insulators on GaN and silicon carbide", "design": {"channel": "GaN", "host": "Ti", "guest": "Ta", "share": 0.1, "nitrogen": 0}, "what": "one cell of amorphous Ti₀.₉Ta₀.₁O₂.₀₅", "formula": "Ta4Ti31O72", "method": "Quenched from the melt with the learned potential PET-MAD, which also gave the vibrations, and relaxed with its cell in r²SCAN (our DFT code). The gap with vibrations is from one snapshot, so its difference from the gap at rest is noisy. A gap is at Γ. It passes over one filled level for every 20 anions, and up to as many empty ones that are spread over fewer than ten atoms. Our DFT code is version 0.2.0, and VASP is version 6.6.1, in our patched build r10. PET-MAD gives forces in two ways, as the gradient of its energy and by a quicker direct prediction, which needn't agree with it. This cell was quenched with the gradient, and the glasses in the method's own check against measurements with the direct forces. The optical permittivity is from r²SCAN in VASP.", "check_against_measurements": {"summary": "Barriers for holes were compared with 18 photoemission values from three groups, mostly of simple oxides on GaN. A change of insulator within one group's values was 0.63 eV off, against 1.03 eV for predicting no change, but among the metal oxides alone it was hardly better than predicting no change. Barriers for electrons failed the same check (1.6 eV off, no better than no change), and oxynitrides, the interface's own dipole and the other properties are unchecked.", "properties": {"barrier for holes": {"bar": "missed, with an error in a change of 0.63 eV, where 0.5 was allowed and predicting no change gives 1.03", "least_change_taken_as_resolved": "0.65 eV"}}, "failed": {"barrier for electrons": "an error in a change of 1.63 eV, against a bar of 0.50 and 1.60 for predicting no change"}}, "known_limit": "Against 12 measured cases on GaN and SiC, ten of this method's conduction edges were within about 0.8 eV, as often high as low. MgO's was about 3 eV too low, and that of an oxide of Al and Ti 1.5 eV too high. So a change in the barrier for electrons between insulators was no better than predicting none.", "caveats": ["By our own rule, a cell is partly crystallised if its cations' strongest Bragg peak is over half a perfect crystal's. Glassy ones have 0.15 to 0.4 of it, and some lie between.", "The hybrid's gaps of these glasses can miss those of real films by about 2 eV either way. Silica's is 9.9 eV against a measured 8.9 (Afanas'ev and Stesmans, 2000), and MgO's barriers on GaN are 2.3 eV for holes and 0.1 for electrons, against a measured 1.2 and 2.8 (Supardan and colleagues, 2019)."], "quench_ps": 13.8, "partly_crystallised": false, "density_g_cm3": 3.565, "optical_permittivity_zz": 4.294, "gap_ev": {"r2scan": 3.449, "hse06": 4.647, "dielectric_dependent_pbe0": 5.246, "dielectric_dependent_pbe0_with_vibrations": 4.78}, "cations": {"Ta": {"anions_around": 6.0, "median_bond_angstrom": 1.966}, "Ti": {"anions_around": 5.032, "median_bond_angstrom": 1.881}}, "largest_force_left_ev_angstrom": 0.034, "structure_from_learned_potential": {"lattice_angstrom": [[11.601, 0.0, 0.0], [0.0, 11.601, 0.0], [0.0, 0.0, 11.601]], "sites_fractional": [["Ti", 0.5315, 0.1927, 0.6562], ["Ta", 0.9187, 0.2056, 0.0235], ["Ti", 0.8829, 0.7584, 0.758], ["O", 0.1293, 0.0209, 0.3897], ["Ti", 0.2498, 0.0215, 0.4997], ["O", 0.1687, 0.665, 0.5659], ["Ti", 0.7795, 0.343, 0.7737], ["O", 0.906, 0.3232, 0.6841], ["O", 0.4193, 0.2986, 0.6235], ["O", 0.1219, 0.98, 0.1451], ["O", 0.9637, 0.0865, 0.7388], ["Ti", 0.818, 0.7114, 0.2778], ["O", 0.7584, 0.4916, 0.5335], ["O", 0.9295, 0.6881, 0.6075], ["O", 0.7042, 0.0302, 0.3212], ["O", 0.2803, 0.2611, 0.0714], ["O", 0.1661, 0.9948, 0.809], ["O", 0.318, 0.1034, 0.6312], ["Ta", 0.4219, 0.5005, 0.2854], ["Ti", 0.23, 0.253, 0.9098], ["Ta", 0.4256, 0.253, 0.158], ["Ti", 0.7014, 0.4233, 0.4005], ["O", 0.7695, 0.9029, 0.0853], ["O", 0.6037, 0.9467, 0.9606], ["Ti", 0.6194, 0.1457, 0.3849], ["O", 0.7793, 0.4712, 0.2768], ["O", 0.4799, 0.6281, 0.2034], ["Ti", 0.1857, 0.1279, 0.1374], ["Ti", 0.3173, 0.0208, 0.7736], ["O", 0.1401, 0.1786, 0.5389], ["O", 0.4936, 0.0933, 0.7745], ["O", 0.7042, 0.1209, 0.8881], ["O", 0.1514, 0.2519, 0.7498], ["O", 0.5143, 0.1886, 0.0394], ["O", 0.5014, 0.1836, 0.2895], ["O", 0.7011, 0.7145, 0.1822], ["Ti", 0.2363, 0.5331, 0.5167], ["O", 0.4812, 0.7582, 0.0152], ["Ti", 0.6552, 0.6305, 0.8301], ["Ti", 0.6202, 0.811, 0.0788], ["O", 0.0878, 0.6598, 0.0685], ["O", 0.3624, 0.5591, 0.4337], ["O", 0.9268, 0.146, 0.5153], ["O", 0.9356, 0.6522, 0.8526], ["Ti", 0.379, 0.7386, 0.8651], ["Ti", 0.0834, 0.7907, 0.5776], ["O", 0.5533, 0.4601, 0.3766], ["O", 0.5436, 0.9057, 0.19], ["O", 0.9463, 0.0607, 0.285], ["O", 0.014, 0.8466, 0.7173], ["Ti", 0.5586, 0.0901, 0.9217], ["O", 0.249, 0.4552, 0.6686], ["O", 0.8321, 0.8918, 0.833], ["O", 0.2224, 0.3658, 0.4798], ["O", 0.897, 0.5027, 0.0447], ["O", 0.3648, 0.9794, 0.4015], ["O", 0.3373, 0.0777, 0.1717], ["O", 0.6564, 0.2707, 0.7052], ["O", 0.8554, 0.2965, 0.9118], ["O", 0.1109, 0.7814, 0.24], ["Ti", 0.4029, 0.9472, 0.2458], ["O", 0.8851, 0.857, 0.2622], ["O", 0.2718, 0.5896, 0.2088], ["Ti", 0.0398, 0.9103, 0.3073], ["Ti", 0.1157, 0.6152, 0.2405], ["Ti", 0.8107, 0.0033, 0.2154], ["O", 0.3393, 0.5866, 0.9744], ["O", 0.2675, 0.795, 0.9921], ["O", 0.7239, 0.4834, 0.8088], ["O", 0.7323, 0.705, 0.7002], ["O", 0.711, 0.2682, 0.4031], ["O", 0.9434, 0.6142, 0.2548], ["Ti", 0.0186, 0.9641, 0.8347], ["Ti", 0.9128, 0.4524, 0.1899], ["Ti", 0.0108, 0.5731, 0.9647], ["O", 0.3154, 0.1251, 0.8967], ["O", 0.7972, 0.1154, 0.1], ["O", 0.2029, 0.9002, 0.5788], ["O", 0.087, 0.1989, 0.0091], ["O", 0.3245, 0.3632, 0.8624], ["O", 0.0403, 0.8591, 0.9578], ["O", 0.5054, 0.6537, 0.8068], ["O", 0.4911, 0.3979, 0.1607], ["O", 0.2732, 0.6601, 0.7817], ["O", 0.0808, 0.452, 0.1936], ["Ti", 0.7887, 0.6411, 0.5599], ["Ti", 0.7756, 0.9863, 0.9491], ["Ta", 0.2561, 0.2918, 0.6231], ["Ti", 0.2662, 0.517, 0.8511], ["O", 0.9295, 0.0501, 0.9516], ["O", 0.7597, 0.7082, 0.4251], ["O", 0.121, 0.4805, 0.901], ["O", 0.5686, 0.1133, 0.5283], ["O", 0.137, 0.5354, 0.3816], ["O", 0.3282, 0.8227, 0.2012], ["Ti", 0.1499, 0.3722, 0.3194], ["Ti", 0.0003, 0.1987, 0.6494], ["O", 0.692, 0.7123, 0.9489], ["O", 0.9144, 0.2973, 0.1569], ["Ti", 0.3667, 0.6894, 0.109], ["O", 0.015, 0.3192, 0.383], ["Ti", 0.0242, 0.1603, 0.3988], ["Ti", 0.1383, 0.8274, 0.0683], ["O", 0.3151, 0.365, 0.2765], ["O", 0.0202, 0.8339, 0.443], ["O", 0.3831, 0.883, 0.7971], ["O", 0.1462, 0.208, 0.2607]]}, "structure_after_r2scan": {"lattice_angstrom": [[11.779, 0.404, 0.047], [0.404, 11.449, -0.232], [0.047, -0.232, 11.621]], "sites_fractional": [["Ti", 0.5334, 0.1911, 0.6572], ["Ta", 0.9154, 0.2071, 0.0281], ["Ti", 0.891, 0.7483, 0.7585], ["O", 0.1237, 0.0174, 0.387], ["Ti", 0.2412, 0.022, 0.4995], ["O", 0.1679, 0.6615, 0.5767], ["Ti", 0.7712, 0.3356, 0.7815], ["O", 0.8968, 0.322, 0.6921], ["O", 0.4128, 0.2863, 0.6175], ["O", 0.1261, 0.9866, 0.1288], ["O", 0.9682, 0.0829, 0.7321], ["Ti", 0.8163, 0.7158, 0.2807], ["O", 0.7594, 0.4961, 0.5254], ["O", 0.9311, 0.6812, 0.6042], ["O", 0.7021, 0.0284, 0.3178], ["O", 0.2717, 0.2714, 0.0696], ["O", 0.1654, 0.9844, 0.8074], ["O", 0.3045, 0.0979, 0.6359], ["Ta", 0.4216, 0.4995, 0.286], ["Ti", 0.2225, 0.2729, 0.9134], ["Ta", 0.4154, 0.2514, 0.1593], ["Ti", 0.7053, 0.4294, 0.3906], ["O", 0.7685, 0.9058, 0.0848], ["O", 0.6072, 0.944, 0.9571], ["Ti", 0.6187, 0.1534, 0.3802], ["O", 0.7835, 0.4901, 0.2755], ["O", 0.4813, 0.6261, 0.2129], ["Ti", 0.1833, 0.1302, 0.1264], ["Ti", 0.3114, 0.0212, 0.7785], ["O", 0.1381, 0.1786, 0.5345], ["O", 0.4879, 0.0934, 0.7701], ["O", 0.6987, 0.1189, 0.8867], ["O", 0.1428, 0.2586, 0.7466], ["O", 0.5014, 0.1847, 0.0329], ["O", 0.4975, 0.1799, 0.2859], ["O", 0.7029, 0.7217, 0.1823], ["Ti", 0.2379, 0.5266, 0.5196], ["O", 0.4836, 0.7552, 0.0207], ["Ti", 0.6578, 0.6354, 0.8251], ["Ti", 0.6241, 0.8149, 0.076], ["O", 0.0899, 0.6554, 0.067], ["O", 0.3606, 0.553, 0.4391], ["O", 0.9298, 0.1551, 0.5132], ["O", 0.9493, 0.639, 0.8493], ["Ti", 0.3812, 0.7375, 0.8706], ["Ti", 0.0848, 0.7939, 0.5776], ["O", 0.5566, 0.4636, 0.3731], ["O", 0.5406, 0.9128, 0.1881], ["O", 0.9432, 0.062, 0.2856], ["O", 0.016, 0.8376, 0.7191], ["Ti", 0.5559, 0.0868, 0.9142], ["O", 0.2482, 0.4533, 0.6701], ["O", 0.8335, 0.8868, 0.8337], ["O", 0.2203, 0.3605, 0.4804], ["O", 0.9097, 0.502, 0.045], ["O", 0.361, 0.9915, 0.4027], ["O", 0.3356, 0.0827, 0.1654], ["O", 0.6488, 0.272, 0.7111], ["O", 0.8429, 0.2961, 0.9215], ["O", 0.1115, 0.7851, 0.2374], ["Ti", 0.4016, 0.9557, 0.2472], ["O", 0.8838, 0.8565, 0.26], ["O", 0.2761, 0.5909, 0.2074], ["Ti", 0.0307, 0.9068, 0.3173], ["Ti", 0.1213, 0.6128, 0.2389], ["Ti", 0.8116, 0.0064, 0.2135], ["O", 0.354, 0.5777, 0.9755], ["O", 0.2681, 0.789, 0.0002], ["O", 0.722, 0.4834, 0.8116], ["O", 0.7394, 0.7046, 0.703], ["O", 0.7133, 0.2709, 0.3861], ["O", 0.9493, 0.6202, 0.2572], ["Ti", 0.0213, 0.9615, 0.8332], ["Ti", 0.9194, 0.4584, 0.1923], ["Ti", 0.0217, 0.5627, 0.9655], ["O", 0.2966, 0.1266, 0.8988], ["O", 0.7978, 0.1206, 0.1026], ["O", 0.1989, 0.8961, 0.5705], ["O", 0.0801, 0.2041, 0.0071], ["O", 0.3323, 0.3503, 0.851], ["O", 0.0406, 0.8527, 0.9518], ["O", 0.5087, 0.654, 0.8038], ["O", 0.4871, 0.3916, 0.1611], ["O", 0.2777, 0.657, 0.7899], ["O", 0.0869, 0.4496, 0.1937], ["Ti", 0.792, 0.645, 0.5561], ["Ti", 0.7767, 0.9877, 0.9504], ["Ta", 0.2508, 0.2867, 0.6246], ["Ti", 0.2805, 0.513, 0.8556], ["O", 0.9266, 0.0509, 0.9479], ["O", 0.7601, 0.7222, 0.4286], ["O", 0.1425, 0.46, 0.9131], ["O", 0.579, 0.1167, 0.5237], ["O", 0.1419, 0.5389, 0.3803], ["O", 0.3337, 0.8275, 0.2085], ["Ti", 0.1498, 0.3703, 0.3226], ["Ti", 0.0009, 0.1993, 0.6513], ["O", 0.6949, 0.7121, 0.9489], ["O", 0.9138, 0.3003, 0.166], ["Ti", 0.3766, 0.6926, 0.1146], ["O", 0.0148, 0.3295, 0.3846], ["Ti", 0.0218, 0.1661, 0.3944], ["Ti", 0.1339, 0.8268, 0.0661], ["O", 0.3156, 0.3632, 0.2783], ["O", 0.009, 0.8347, 0.4478], ["O", 0.3856, 0.883, 0.8104], ["O", 0.1447, 0.2057, 0.2594]]}, "run_times": ["r²SCAN and HSE06 on the channel's crystal in our DFT code (4 atoms): 11 s on 16 vCPUs (Intel Xeon).", "melt and quench of the insulator on the channel with PET-MAD, 10 runs (287 atoms): 1,378 to 2,282 s each on 16 vCPUs (AMD EPYC).", "r²SCAN relaxation of the stack in our DFT code, 10 runs (377 atoms): 368 to 902 s each on 16 vCPUs (AMD EPYC, Intel Xeon).", "melt, quench and vibrations of the glass with PET-MAD, on its energy's gradient, 6 runs (107 atoms): 3,656 to 4,447 s each on 4 vCPUs (AMD EPYC).", "r²SCAN relaxation of the glass in our DFT code, 6 runs (107 atoms): 217 to 1,549 s each on 16 vCPUs (AMD EPYC, Intel Xeon).", "levels of the glass in our DFT code, once with HSE06 and twice with dielectric-dependent PBE0, 6 runs (107 atoms): 373 to 1,463 s each on 16 vCPUs (AMD EPYC, Intel Xeon)."]}